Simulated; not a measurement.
{"formula": "CdP2", "space_group": "P4_32_12", "property": "Seebeck coefficient against doping and temperature", "of": {"carriers": "electrons"}, "method": {"name": "Boltzmann equation at a constant relaxation time, on HSE06's bands with spin–orbit coupling, as our own script fitted them to its levels and r²SCAN's", "program": "The DFT code and BoltzTraP2 26.3.1", "known_error": "In our only tests with gaps over 1 eV in r²SCAN, on three oxides and TiCoSb, whose gaps reach 2.2 eV, it fell short of all 14 measured coefficients, typically by a third. Our checks add no k-points between the lines that a note describes, so a value can occasionally be off by several times what they show, above all where many bands cross near an edge, as in a supercell."}, "notes": ["Each mass is that of one parabolic band with as many electrons and the same conductivity or Seebeck coefficient.", "The values without an axis are for grains of all orientations side by side.", "While one sign of carrier conducts, the coefficient depends on how the relaxation time changes with energy, and not on its length. The second set of values has scattering in proportion to the density of states, which in doped crystals missed measurements by more, nearly always falling short, and sometimes had the wrong sign.", "Doping only moves the Fermi level in the static crystal's bands, which is crude at 10²¹ per cm³. Phonon drag and polarons are left out, and whether the crystal can be so doped or so heated isn't calculated.", "The remaining notes are on the crystal's structure and ground state.", "The gap in r²SCAN is typically 20 to 30% too narrow, by our tests."], "caution": "Some of these results are doubtful; see the notes after them.", "values": {"net_doping_per_cm3": [1e+18, 1e+19, 1e+20, 1e+21], "seebeck_coefficient_microvolt_per_K": {"300 K": [-520, -323, -141, -36], "600 K": [-603, -406, -213, -75], "900 K": [-658, -460, -266, -112]}, "seebeck_coefficient_with_scattering_by_density_of_states_microvolt_per_K": {"300 K": [-476, -279, -100, 2], "600 K": [-557, -360, -169, -28], "900 K": [-606, -408, -214, -57]}, "seebeck_coefficient_by_axis_microvolt_per_K": {"a": {"300 K": [-520, -323, -143, -36], "600 K": [-609, -411, -220, -79], "900 K": [-666, -468, -274, -116]}, "c": {"300 K": [-520, -323, -135, -34], "600 K": [-582, -384, -187, -48], "900 K": [-626, -428, -232, -84]}}, "conductivity_over_relaxation_time_1e18_per_ohm_m_s": {"300 K": [0.05, 0.5, 4.5, 25], "600 K": [0.041, 0.41, 3.9, 26], "900 K": [0.035, 0.35, 3.3, 25]}, "conductivity_over_relaxation_time_by_axis_1e18_per_ohm_m_s": {"a": {"300 K": [0.058, 0.57, 5.2, 33], "600 K": [0.049, 0.48, 4.6, 34], "900 K": [0.042, 0.42, 4.1, 33]}, "c": {"300 K": [0.034, 0.34, 3.2, 8.8], "600 K": [0.026, 0.26, 2.3, 9.8], "900 K": [0.019, 0.19, 1.8, 9.7]}}, "fermi_level_above_the_conduction_band_bottom_eV": {"300 K": [-0.1, -0.03, 0.04, 0.24], "600 K": [-0.25, -0.13, 0.01, 0.23], "900 K": [-0.42, -0.24, -0.05, 0.21]}, "conductivity_mass_in_electron_masses": {"300 K": [0.56, 0.57, 0.62, 1.1], "600 K": [0.69, 0.69, 0.73, 1.1], "900 K": [0.81, 0.82, 0.85, 1.1]}, "seebeck_mass_in_electron_masses": {"300 K": [1.2, 1.2, 1.2, 1.2], "600 K": [1.2, 1.2, 1.2, 1.3], "900 K": [1.2, 1.2, 1.2, 1.4]}, "highest_power_factor_over_relaxation_time_1e10_W_per_m_K2_s": {"300 K": 9.1, "600 K": 19, "900 K": 32}, "doping_at_that_power_factor_per_cm3": {"300 K": 9e+19, "600 K": 2e+20, "900 K": 1e+21}, "seebeck_coefficient_at_that_power_factor_microvolt_per_K": {"300 K": -152, "600 K": -166, "900 K": -112}, "gap_of_these_bands_eV": 2.13}, "structure": {"cell": {"a": 5.317, "c": 19.838}, "sites": [["Cd", "8b", 0.1264, 0.3477, 0.2016], ["P", "8b", 0.0202, 0.0231, 0.626], ["P", "8b", 0.1925, 0.7147, 0.4348]], "relaxed_in": "r²SCAN", "starting_structure": "a calculated one from the Materials Project"}, "ground_state": {"method": "r²SCAN", "program": "dft", "energy_above_hull_meV_per_atom": 0, "magnetic_order": "none"}, "notes_on_the_results": {"notes": ["The bands are r²SCAN's, corrected by a fit to HSE06's own levels at 36 k-points. Near the edges the fit misses a point that is left out of it by about 4 meV, on average.", "The bands have a gap of 2.13 eV, against a gap of 1.65 eV in r²SCAN with spin–orbit coupling.", "The sums count the calculated bands' states within 1.2 eV of the band edges, with BoltzTraP2's limit on the Fermi function's argument (fd._FD_XMAX) set to 60. For the second set, our script finds the mean squared velocity at each energy in bins of 0.005 meV, on up to eight randomly shifted k-meshes.", "BoltzTraP2 interpolated the bands from 855 k-points that symmetry leaves distinct, and misses further points near the edges by about 2 meV. The crystal's lattice planes lie up to 19.8 Å apart, so each k-point near a band edge was put on a line of 16 across the zone, at right angles to those planes. As a check, the sums were repeated with lines of half as many, and with a Fourier series that is smoother from one line to the next, each time with other random shifts. That changes the given tables of Seebeck coefficients and conductivities by 5% or less, with a coefficient's size taken as at least 86 μV/K and at most 500.", "The highest power factor is sought among the dopings of 10¹⁷ to 10²¹ per cm³ that give the coefficient the carriers' own sign, and leave the Fermi level within 0.5 eV of the gap. At 900 K it is still rising at one of those limits."]}, "run_times": {"this_property": ["r²SCAN+SOC single point with band energies, 19 runs (24 atoms, 18 k-points): from 28 s (bands at 6 k-points) to 6.7 min (bands at 61 k-points) on 16 vCPUs, summing to 54 min.", "Gaussian-process model of a hybrid's correction to the bands, 3 runs: 1 to 3 s each on 4 vCPUs (AMD EPYC), summing to 6 s.", "HSE06+SOC single point with band energies, 5 runs (24 atoms, 16 k-points, bands at 6 k-points, light settings): 10 to 12 min each on 16 vCPUs (AMD EPYC), summing to 57 min.", "BoltzTraP2, band interpolation and Boltzmann transport, 3 runs (24 atoms, 48 bands): from 36 s (475 irreducible k-points) to 87 s (855 irreducible k-points) on 4 vCPUs (Intel Xeon), summing to 3.4 min.", "Together these used 30 vCPU-hours."]}}